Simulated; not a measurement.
{"formula": "Hg2CdSe2S", "space_group": "Cmc2_1", "property": "dielectric response", "method": {"name": "r²SCAN perturbation theory for the field, and r²SCAN+rVV10 finite displacements for the vibrations, at 0 K", "program": "dft", "known_error": "In our tests against measurements, in r²SCAN, electronic permittivities were typically 5% off (81 crystals)."}, "caution": "Some of these results are doubtful; see the notes after them.", "structure": {"cell": {"a": 12.823, "b": 7.397, "c": 6.99}, "sites": [["Hg", "8b", 0.1622, 0.1732, 0], ["Cd", "4a", 0, 0.3433, 0.4815], ["Se", "8b", 0.1637, 0.1685, 0.618], ["S", "4a", 0, 0.3398, 0.1191]], "relaxed_in": "r²SCAN+rVV10", "starting_structure": "a calculated one from the Alexandria database"}, "values": {"static_permittivity": null, "electronic_permittivity": null, "ionic_permittivity": null, "refractive_index": null, "principal_refractive_indices": null, "birefringence": null, "reflectance_below_the_gap": null, "electronic_polarisability_Å3_per_formula_unit": null, "static_permittivity_tensor": null, "electronic_permittivity_tensor": null, "born_charges_e": null, "infrared_active_frequencies_cm-1": null, "permittivity_that_each_adds": null, "other_optical_frequencies_cm-1": null, "highest_polar_longitudinal_frequency_cm-1": null}, "ground_state": {"method": "r²SCAN+rVV10", "program": "dft", "energy_above_hull_meV_per_atom": 39, "magnetic_order": "none"}, "notes_on_the_results": {"notes": ["The numbers that follow are only as calculated, and are too unsure to count as results. In r²SCAN+rVV10 the gap is only 0.09 eV, under our limit of 0.1 eV, below which the response to a field may not be converged.", "Electronic permittivity ε∞, with the ions held: 10.92 along a, 10.68 along b and 9.88 along c, with a mean of 10.50. Well below the gap and above the vibrations, the mean gives a refractive index of 3.240, and the birefringence is 0.162. The least direct gap is only 0.09 eV in r²SCAN, whose gaps are usually too narrow, so the electronic permittivity and the figures that follow from it may be too large. In our tests r²SCAN's ε∞ was 7% above measurement in GaAs, but 29% in Cu₂O, whose band edge has d states.", "Born charges in e, as means over directions: Hg +2.81, Cd +2.33, Se −2.55, S −2.84. For a shift and a field along c they are +2.91, +2.30, −2.68 and −2.76.", "Static permittivity, with the ions free and the cell held: 17.4 along a, 17.9 along b and 18.9 along c, with a mean of 18.1. Of the 7.57 that the ions add to the mean permittivity, 1.71 comes from the vibration at 136 cm⁻¹ (kinetic energy 73% Se and 17% Hg), 1.51 from that at 142 cm⁻¹ (72% Se, 15% Hg and 11% Cd) and 1.36 from that at 146 cm⁻¹ (74% Se, 12% Cd and 11% Hg). The lowest vibration that adds 0.1 or more is at 31 cm⁻¹ (62% Hg and 25% Cd), and adds 0.38. The polar vibrations' mean frequency, weighted by what each adds and taken over inverse squares, is 76 cm⁻¹. That leaves out those under 31 cm⁻¹, which together add only 0.02.", "Optical vibrations at Γ, without the longitudinal shift, run from 17 to 278 cm⁻¹, and number 33. The lowest optical vibration's kinetic energy is 81% Hg and 15% Se, and the highest one's 93% S. With the field that a long polar wave brings, the highest frequency in any direction is 280 cm⁻¹, and that vibration's kinetic energy is 85% S and 14% Cd.", "The lowest frequency is too near zero to tell whether the crystal would distort, since for such a vibration a real one under 20 cm⁻¹ can't be told from an imaginary one.", "Spin–orbit coupling closes the gap in r²SCAN+rVV10, so these values, which leave it out, may be far off.", "The remaining notes are on the crystal's structure and ground state.", "In r²SCAN+rVV10, a gap as narrow as this crystal's is often half the real one, or less."]}, "run_times": {"this_property": ["r²SCAN+rVV10 finite-difference Γ-point phonons with their ground state (12 atoms, 120 k-points): 4.2 min on 16 vCPUs (AMD EPYC).", "r²SCAN DFPT permittivity and Born charges with their ground state (12 atoms, 120 k-points, 9×9×9 k-mesh for the density and further k-points of its own for the field's response): 5.8 min on 16 vCPUs (AMD EPYC).", "Together these used 2.7 vCPU-hours."]}}